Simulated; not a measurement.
{"formula": "Ba8IrPdAu2", "space_group": "P2/m", "property": "orbital make-up of the electronic states", "method": {"name": "r²SCAN, with Löwdin's projections of the states", "program": "our DFT code", "known_error": "In our tests on 61 crystals, our DFT code and VASP agreed within 0.05 eV on a centre and 1 point on a share nine times in ten, but another choice of orbitals often changes a share by 10 to 60% of itself, and typically moves a centre by 0.1 eV, or by 0.3 for an early metal's d and 0.7 for a metal's p."}, "notes": ["Our DFT code projects the states on free atoms' orbitals, made orthogonal by Löwdin's method, and our own script averages over energy, so counts and shares are approximate.", "A shell's centre is the mean energy of the middle 80% of its filled states, over all its element's atoms, and its marks are the means around their 10% and 90% points. Its count includes its share of the bonds, so a formally empty shell has one too.", "Energies are from the Fermi level, and states are counted down to −12 eV, or −17 for Ba 5p. A shell may have gaps between its marks, so its centre is a mean and needn't be a level. Weight in a distant band can pull a mark far out, and the centre too.", "Densities of states are of both spins, and are converged to about 5%, except beside narrow peaks and in dips. Those at the Fermi level are averaged over about 0.1 eV, so beside a steep edge they take in its tail.", "The rest of the states lies in shells that aren't named, such as most elements' outer s, or in no orbital, as between the atoms. Most metals' empty p shells aren't projected on, so their neighbours' counts and shares take in part of that weight.", "The empty d shell of Ba is projected on for the shares, and not for the counts.", "The d shell of Ba is wide enough to take in part of the neighbours' states, so its weight at the Fermi level can be too high.", "These states are calculated without spin–orbit coupling, which would split Au 5d, Ba 5p and Ir 5d."], "values": {"filled_shells": {"Ba 5p": {"electrons_per_atom": 6.0, "centre_eV": -14.31, "lower_mark_eV": -14.6, "upper_mark_eV": -14.1}, "Ir 5d": {"electrons_per_atom": 8.9, "centre_eV": -1.9, "lower_mark_eV": -2.1, "upper_mark_eV": -1.7}, "Pd 4d": {"electrons_per_atom": 9.7, "centre_eV": -2.86, "lower_mark_eV": -3.0, "upper_mark_eV": -2.8}, "Au 5d": {"electrons_per_atom": 9.9, "centre_eV": -4.83, "lower_mark_eV": -4.9, "upper_mark_eV": -4.8}}, "states_at_the_fermi_level_per_eV_per_atom": 0.48, "mean_states_per_eV_per_atom_in_ranges_from_the_fermi_level": {"−1.5 to 0 eV": 0.5, "−0.3 to 0 eV": 0.38, "0 to 0.3 eV": 0.59, "0 to 1.5 eV": 1.32}, "shares_at_the_fermi_level_percent": {"Ba 5d": 65, "Ir 5d": 2, "Pd 4d": 1, "Au 5d": 1, "the rest": 32}, "states_at_the_fermi_level_per_eV_per_atom_of_its_element": {"Ba 5d": 0.47, "Ir 5d": 0.11, "Pd 4d": 0.042, "Au 5d": 0.015}}, "structure": {"cell": {"a": 7.6, "b": 9.44, "c": 7.677, "beta": 90.55}, "sites": [["Ba", "2m", 0.2707, 0, 0.2963], ["Ba", "2n", 0.2807, 0.5, 0.3064], ["Ba", "4o", 0.2035, 0.2401, 0.8199], ["Ir", "1a", 0, 0, 0], ["Pd", "1b", 0, 0.5, 0], ["Au", "2l", 0.5, 0.2477, 0.5]], "relaxed_in": "r²SCAN", "starting_structure": "a calculated one from the Alexandria database"}, "ground_state": {"method": "r²SCAN", "program": "our DFT code", "energy_above_hull_meV_per_atom": 0, "magnetic_order": "none"}, "notes_on_the_results": {"notes": ["Within 1.5 eV of the Fermi level the density of states, per eV and atom and averaged over about 0.1 eV, is highest (2.04) at +1.00 eV. Unaveraged, it is under 0.002, as in a gap or a very light band, from about −1.59 to −1.24 eV."]}, "run_times": {"this_property": ["Our DFT code, r²SCAN single point with density of states, 2 runs (12 atoms, 100 k-points, 567-point k-mesh for the density of states): 64 to 92 s each on 16 vCPUs (AMD EPYC).", "Of these, the runs added for the analysis of the shells (methods run: r²SCAN) used 25 vCPU-minutes.", "Of these, the runs added for the analysis of the Fermi level (methods run: r²SCAN) used 17 vCPU-minutes.", "A calculation may also rest on runs that weren't added for it."]}}